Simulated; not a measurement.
{"formula": "CoF2", "space_group": "P4_2/mnm", "property": "the elastic constants, and the bulk, shear and Young's moduli", "method": {"name": "small strains, starting from the crystal as relaxed in r²SCAN", "program": "VASP 6.6.1", "run_in": "r²SCAN", "as_run": ["VASP strained the relaxed crystal, in r²SCAN."], "in_general": "The cell is strained slightly along each independent direction, its atoms are relaxed, and the elastic constants are read from the stresses, in the ground state's own method and magnetic order. The moduli are Hill's means for a dense polycrystal at 0 K. They say how a perfect crystal gives at first, and nothing of when it yields or breaks. Our DFT code, VASP or ABINIT gives the forces and stresses, and our own scripts fit the constants to them. Outside our DFT code they also relax the atoms, and they correct VASP's stress for its cutoff."}, "notes": ["VASP strained the relaxed crystal, in r²SCAN."], "caution": "Some of these results are doubtful; see the notes after them.", "values": {"bulk_modulus_in_GPa": 117, "shear_modulus_in_GPa": 36, "Young's_modulus_in_GPa": 98}, "structure": {"cell": {"a": 4.664, "c": 3.186}, "sites": [["Co", "2a", 0, 0, 0], ["F", "4f", 0.3038, 0.3038, 0]], "relaxed_in": "r²SCAN", "starting_structure": "a measured one from the Crystallography Open Database"}, "notes_on_the_results": {"notes": ["Elastic constants in GPa (atoms relaxed under strains of about 1%, x along a and y in the plane of a and b): C₁₁ = 128, C₁₂ = 107, C₁₃ = 97.2, C₃₃ = 216, C₄₄ = 37.3, C₆₆ = 92.8.", "A polycrystal, by Hill's mean: bulk modulus 117 GPa, shear modulus 36.0 GPa, Young's modulus 98.0 GPa, Poisson's ratio 0.36. The crystal is so anisotropic that the mean is only a rough guide, since Reuss's and Voigt's bounds put the shear modulus between 27.1 and 44.9 GPa."]}, "run_times": {"this_calculation": ["The learned potential PET-OMat, finite-difference Hessian to precondition DFT's relaxation, 5 runs (6 atoms): 8 to 10 s each on 4 vCPUs (AMD EPYC), summing to 47 s.", "VASP, r²SCAN relaxation in a fixed cell for the elastic constants, 5 runs (6 atoms, 250 k-points, spin-polarised): from 2.5 min (2 steps) to 11 min (3 steps) on 16 vCPUs, summing to 31 min.", "Together these used 8.3 vCPU-hours."]}}